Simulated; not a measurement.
{"material": "amorphous Ti₅₀Cu₅₀", "nominal_atomic_percent": {"Cu": 50, "Ti": 50}, "how_its_cells_were_made": "The learned potential PET-MAD-S 1.6 cooled 6 melts of about 100 atoms (starting temperature 1300 to 1700 K) at 10 to 14 K/ps, with its pressure corrected to DFT's, to 45% of their starting temperature, and then to 300 K in a few ps. VASP, in r²SCAN at one k-point, without spin, then relaxed each glass's atoms and volume at 0 K. So fast a quench leaves more disorder than a real glass has, and the composition may really crystallise or unmix.", "cell": "Number 3 of 5. One cell's values scatter about the glass's.", "atoms_in_the_cell": {"Cu": 50, "Ti": 50}, "structure": {"method": "A learned potential's quench, relaxed in r²SCAN by VASP.", "cubic_cell_side_angstrom": 11.292, "positions_angstrom": {"Cu": [[1.61, 5.95, 5.05], [7.07, 2.41, 10.34], [10.06, 0.48, 5.67], [1.52, 1.63, 8.48], [10.69, 1.94, 9.68], [0.2, 4.22, 9.2], [5.47, 5.85, 1.22], [7.36, 3.5, 3.5], [10.75, 7.92, 0.16], [0.68, 7.56, 6.6], [5.34, 8.48, 1.62], [3.02, 7.9, 9.7], [3.53, 10.0, 5.16], [10.73, 6.47, 8.56], [1.2, 9.95, 6.56], [4.69, 3.15, 10.11], [5.38, 7.7, 10.59], [2.58, 3.86, 9.23], [3.4, 7.08, 0.63], [6.52, 3.15, 8.15], [4.12, 5.64, 9.96], [5.88, 3.39, 1.04], [2.29, 4.32, 3.25], [2.9, 8.87, 2.36], [10.8, 7.16, 4.42], [5.75, 1.69, 2.97], [6.94, 8.53, 8.89], [5.64, 0.93, 0.21], [8.65, 5.65, 4.23], [2.11, 10.45, 9.42], [10.53, 2.2, 7.35], [9.21, 3.21, 11.16], [4.57, 9.77, 9.12], [7.04, 7.04, 2.81], [10.49, 1.32, 0.81], [1.4, 11.02, 4.09], [9.69, 2.83, 2.63], [4.97, 7.38, 8.26], [1.63, 8.82, 0.25], [0.15, 2.01, 4.41], [0.08, 9.07, 2.44], [3.58, 0.96, 9.92], [1.29, 6.17, 10.57], [1.29, 1.01, 6.2], [2.95, 8.7, 7.45], [7.67, 4.66, 6.39], [10.77, 9.6, 4.9], [7.98, 10.41, 7.93], [7.96, 1.26, 4.1], [4.66, 3.9, 3.06]], "Ti": [[7.98, 1.38, 6.89], [1.66, 11.15, 1.57], [1.13, 2.36, 2.25], [3.16, 1.85, 4.53], [5.64, 0.48, 5.33], [8.79, 8.5, 3.72], [3.57, 4.58, 5.49], [7.22, 7.41, 5.98], [1.28, 6.6, 2.06], [5.67, 8.77, 4.2], [5.93, 5.57, 4.52], [8.04, 4.85, 1.52], [9.08, 9.93, 0.91], [7.9, 1.45, 1.35], [2.97, 4.45, 0.76], [1.08, 3.56, 6.39], [2.23, 5.95, 7.85], [11.24, 10.71, 10.75], [7.93, 6.35, 8.38], [3.87, 10.11, 0.19], [4.18, 7.22, 5.85], [7.96, 10.24, 5.2], [7.09, 10.36, 2.49], [5.82, 2.99, 5.52], [9.52, 5.8, 10.6], [8.95, 3.75, 8.57], [10.25, 5.54, 6.4], [0.65, 8.51, 8.97], [11.25, 4.4, 0.89], [9.31, 3.16, 5.26], [1.76, 8.37, 4.47], [10.75, 10.97, 8.09], [9.99, 0.06, 3.07], [6.71, 10.09, 10.9], [5.81, 0.78, 8.64], [5.25, 5.1, 7.47], [3.66, 1.82, 1.34], [9.83, 6.63, 2.07], [8.69, 0.52, 9.94], [3.77, 2.6, 7.32], [3.4, 11.28, 7.26], [7.64, 7.47, 0.38], [9.57, 8.5, 6.93], [11.17, 4.6, 3.76], [1.55, 2.18, 10.94], [6.76, 4.97, 10.33], [3.8, 6.62, 3.2], [5.74, 9.62, 6.86], [9.33, 9.03, 9.71], [4.26, 10.93, 2.84]]}}, "density": {"method": "The volume that VASP's r²SCAN gave after the learned potential's quench.", "known_error": "Against 31 measured amorphous metals it was 3% high on average, and its root-mean-square error in a change was 9%.", "g_per_cm3": 6.43}, "resistivity": {"method": "Calculated by the Kubo–Greenwood formula, in r²SCAN without spin, by our plane-wave PAW DFT code, at 500 eV on a shifted 3×3×3 mesh. The formula's delta function is broadened to a half-width of 0.1 eV at 1/e of its height. The conductivity is averaged over the axes. The structure is VASP's relaxed one, with no thermal motion, so the temperature enters only by the Fermi function. Spin–orbit coupling, localisation beyond the cell, and a real sample's impurities, voids and surfaces are left out.", "known_error": "It narrowly missed our bar on 93 measured amorphous metals with under 40% of Mn, Fe and Co. It was about 10% low on average, and the root-mean-square error of the logarithm was 26% (32% among films), against 53% for one constant. By a split made afterwards, the 71 that are based on transition metals give 21% against 28%, with 83% of clearly different pairs in the right order, where our bar is 85%. All ten that measure over 300 µΩ cm came out at 0.4 to 0.7 of that. Only one of the 93 held nitrogen, and none was a boride or phosphide of an early transition metal.", "cautions": ["Some of these results are doubtful; see the notes after them."], "at_300_k_microohm_cm": 193.0, "at_other_broadenings_microohm_cm": {"0.05 eV": 192.0, "0.2 eV": 185.0, "0.4 eV": 175.0}, "notes_on_the_results": {"cautions": ["In this cell, the program found no broadening at which the conductivity is level at 300 K.", "Among the checked alloys that were calculated at 100 to 200 µΩ cm, one constant did as well as this method (22%), so a small difference from another such alloy may not be real."]}}, "density_of_states": {"method": "Our sums over the same levels, in r²SCAN without spin, by our plane-wave PAW DFT code, each broadened by exp(−x²/s²) with s = 0.15 eV, and counting both spins.", "known_error": "It wasn't checked against measurements. A measured Sommerfeld coefficient is larger than the bare one, by the electrons' coupling to vibrations and spins.", "at_the_fermi_level_per_ev_and_atom": 0.86}, "run_times": ["r²SCAN ground state and Kubo–Greenwood sums in our DFT code (100 atoms): 384 s on 16 vCPUs (AMD EPYC)."]}